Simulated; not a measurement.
{"formula": "Fr2SCl6", "space_group": "Fm-3m", "property": "spin–orbit splittings at the band edges", "method": {"name": "r²SCAN with spin–orbit coupling", "program": "dft", "known_error": "In our tests on 11 semiconductors with no atom heavier than tellurium, r²SCAN's split-off energies were typically 5% under the measured ones (in Carrier and Wei, arXiv:cond-mat/0403409), while its gaps are usually too narrow, and its spin splittings have had only one test against measurement (Sakano et al., arXiv:1205.3005)."}, "notes": ["The bands, and so the gap, were made self-consistent with spin–orbit coupling, with no atom moved.", "The crystal has an inversion, which with time reversal keeps every level twofold, so no band's spins are split.", "The remaining notes are on the crystal's structure and ground state.", "Nearly all the compounds of Fr from which the hull is built are copies of like elements' compounds, so a missing competing phase is likelier than usual.", "The gap of a halide in r²SCAN+rVV10 is typically 25 to 35% too narrow, by our tests."], "values": {"r²SCAN_gap_without_the_coupling_eV": 2.48, "r²SCAN_gap_with_the_coupling_eV": 2.47, "valence_top_at": "W", "conduction_bottom_at": "L", "valence_spin_splitting_meV": 0, "valence_spin_splitting_coefficient_α_eV_Å": 0, "conduction_spin_splitting_meV": 0, "conduction_spin_splitting_coefficient_α_eV_Å": 0}, "structure": {"cell": {"a": 10.296}, "sites": [["Fr", "8c", 0.25, 0.25, 0.25], ["S", "4a", 0, 0, 0], ["Cl", "24e", 0.2273, 0, 0]], "relaxed_in": "r²SCAN+rVV10", "starting_structure": "a guess, made by putting other elements into another crystal's structure, with its cell estimated from like compounds, by learned potentials and a fit to DFT's volumes"}, "ground_state": {"method": "r²SCAN+rVV10", "program": "dft", "energy_above_hull_meV_per_atom": 0, "magnetic_order": "none"}, "notes_on_the_results": {"notes": ["Without the coupling, neither edge is a threefold level that lies clear of the other bands, so no split-off energy is given."]}, "run_times": {"this_property": ["r²SCAN single point, 2 runs (9 atoms): 6 s (4×4×4 k-mesh) and 8 s (5×5×5 k-mesh) on 4 vCPUs (Intel Xeon).", "r²SCAN single point with band energies, 2 runs (9 atoms, 4×4×4 k-mesh): 10 s (bands at 13 k-points) and 13 s (bands at 22 k-points) on 4 vCPUs (Intel Xeon).", "r²SCAN+SOC single point with band energies (9 atoms, 4×4×4 k-mesh, with a search for the band edges over many further k-points): 24 s on 16 vCPUs (AMD EPYC).", "Together these used 8.9 vCPU-minutes."]}}